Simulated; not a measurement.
{"formula": "Ce3Os", "space_group": "Pnma", "property": "magnetic moments under pressure", "method": {"name": "r²SCAN, from cells of slightly less and more volume with the shape and atoms relaxed, at 0 K", "program": "dft", "known_error": "In our tests of r²SCAN on three strongly magnetic metals, the net moment's fall with pressure was within 12% of the measured one in two of them, but three times too small in YFe₂, and in 29 crystals whose d ln m/d ln V was 1 or more, another meta-GGA found no magnetic order in half, and typically differed by a factor of two in the rest."}, "notes": ["The values leave out spin–orbit coupling.", "The remaining notes are on the crystal's structure and ground state.", "r²SCAN leaves the 4f electron of trivalent Ce at the Fermi level, which can make an insulator a metal. A partly filled 4f shell has several states in r²SCAN, and a calculation can end in one that is up to 0.1 eV per atom above the lowest.", "r²SCAN can give a metal moments that are too large, or that the real one lacks, and can choose the wrong order."], "caution": "Some of these results are doubtful; see the notes after them.", "structure": {"cell": {"a": 7.2, "b": 9.82, "c": 6.395}, "sites": [["Ce", "4c", 0.0573, 0.25, 0.1373], ["Ce", "8d", 0.165, 0.0654, 0.6613], ["Os", "4c", 0.374, 0.25, 0.9549]], "relaxed_in": "r²SCAN", "starting_structure": "a calculated one from the Materials Project"}, "values": {"log_moment_slope_with_log_volume": null, "hydrostatic_bulk_modulus_GPa": 29.4}, "ground_state": {"method": "r²SCAN", "program": "dft", "energy_above_hull_meV_per_atom": 16, "magnetic_order": "ferromagnetic"}, "notes_on_the_results": {"notes": ["With 2% less and more volume (steps of 0.02 in ln V), and the shape and atoms relaxed, in the same magnetic order, the pressure changes by +0.64 and −0.53 GPa, which is a bulk modulus of 29.4 GPa. Each 1% of volume changes a by 0.16%, b by 0.23% and c by 0.61%.", "The integral of the spin density's size, which is 0.95 μB per atom, changes by −2.18% when squeezed and by +0.23% when stretched. Those make no single slope, as where the spin state changes. The squeezed side alone gives a d ln m/d ln V of 1.09 and the stretched side 0.11, and neither counts as a result.", "Its elastic constants give a hydrostatic bulk modulus of 32.9 GPa instead, so the modulus and any slopes are rough."]}, "run_times": {"this_property": ["r²SCAN relaxation in a fixed cell, 7 runs (16 atoms, 200 k-points, spin-polarised): from 6.7 min (4 steps) to 20 min (5 steps) on 16 vCPUs, summing to 98 min.", "r²SCAN relaxation in a fixed cell (16 atoms, 200 k-points, spin-polarised, 5 steps): 31 min on 32 vCPUs (AMD EPYC).", "r²SCAN relaxation in a fixed cell, with its SCF unconverged (16 atoms, 200 k-points, spin-polarised): 6.5 min on 16 vCPUs (AMD EPYC).", "Together these used 44 vCPU-hours."]}}